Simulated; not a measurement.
{"formula": "Na2AgSbCl8", "space_group": "P2/m", "property": "electric field gradients and quadrupole couplings", "method": {"name": "r²SCAN+rVV10", "program": "dft", "known_error": "In our tests on 74 crystals, 83 quadrupole couplings of various elements lay typically 10% from the measured ones, and within 25% four times in five, though small ones can be far off."}, "notes": ["The gradients are for atoms at rest. Vzz is the tensor's principal value of largest size. A coupling is the size of eQVzz/h, for the isotope's tabulated quadrupole moment Q (Stone, IAEA, INDC(NDS)-0833, 2021). A site's number counts its element's sites in the structure's order.", "Spin–orbit coupling is left out, which can move the gradients at and beside Sb. In our tests it moved some heavy elements' by next to nothing, and Bi's in Bi₂Se₃ by over half.", "The remaining notes are on the crystal's structure and ground state.", "r²SCAN+rVV10 puts Cu's and Ag's filled d levels too high, so such a compound's gap is typically 1 to 2 eV too narrow, and can close."], "structure": {"cell": {"a": 5.917, "b": 8.562, "c": 6.244, "beta": 94.07}, "sites": [["Na", "2i", 0, 0.2322, 0], ["Ag", "1g", 0.5, 0, 0.5], ["Sb", "1h", 0.5, 0.5, 0.5], ["Cl", "2m", 0.2221, 0, 0.1998], ["Cl", "2n", 0.2545, 0.5, 0.172], ["Cl", "4o", 0.2757, 0.2989, 0.6441]], "relaxed_in": "r²SCAN+rVV10", "starting_structure": "a calculated one from the Alexandria database"}, "values": {"sites": {"Na": {"Vzz_1e21_V_per_m2": 0.93, "asymmetry": 0.1, "isotope": "23Na", "quadrupole_coupling_size_MHz": 2.35, "highest_NQR_line_MHz": 1.18}, "Ag": {"Vzz_1e21_V_per_m2": -16.6, "asymmetry": 0.45}, "Sb": {"Vzz_1e21_V_per_m2": 3.98, "asymmetry": 0.02, "isotope": "121Sb", "quadrupole_coupling_size_MHz": 52.2, "highest_NQR_line_MHz": 15.7}, "Cl1": {"Vzz_1e21_V_per_m2": 8.83, "asymmetry": 0.36, "Vzz_axis": "towards a neighbouring Ag", "isotope": "35Cl", "quadrupole_coupling_size_MHz": 17.4, "highest_NQR_line_MHz": 8.91}, "Cl2": {"Vzz_1e21_V_per_m2": 23.4, "asymmetry": 0.14, "Vzz_axis": "towards a neighbouring Sb", "isotope": "35Cl", "quadrupole_coupling_size_MHz": 46.1, "highest_NQR_line_MHz": 23.2}, "Cl3": {"Vzz_1e21_V_per_m2": 25.7, "asymmetry": 0.1, "Vzz_axis": "towards a neighbouring Sb", "isotope": "35Cl", "quadrupole_coupling_size_MHz": 50.7, "highest_NQR_line_MHz": 25.4}}}, "ground_state": {"method": "r²SCAN+rVV10", "program": "dft", "energy_above_hull_meV_per_atom": 81, "magnetic_order": "none"}, "notes_on_the_results": {"notes": ["By Löwdin's projections, Cl1's p orbital along the axis of Vzz holds 1.81 electrons, and the two across it 1.96 each on average; Cl2's p orbital along the axis of Vzz holds 1.55 electrons, and the two across it 1.95 each on average; Cl3's p orbital along the axis of Vzz holds 1.51 electrons, and the two across it 1.94 each on average. These counts move charge from anions to cations, so they compare only between sites with like neighbours, and to about 0.03 electron. In our tests such counts followed large changes of a gradient, but not always those of about 10%."]}, "run_times": {"this_property": ["r²SCAN+rVV10 single point with electric field gradients (12 atoms, 126 k-points): 9 s on 16 vCPUs (Intel Xeon).", "r²SCAN+rVV10 single point (12 atoms, 126 k-points): 17 s on 16 vCPUs (Intel Xeon).", "Together these used 6.9 vCPU-minutes."]}}